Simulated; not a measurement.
{"formula": "HfPo", "space_group": "P6_3/mmc", "property": "orbital make-up of the electronic states", "method": {"name": "r²SCAN, with Löwdin's projections of the states", "program": "our DFT code", "known_error": "In our tests on 61 crystals, our DFT code and VASP agreed within 0.05 eV on a centre and 1 point on a share nine times in ten, but another choice of orbitals often changes a share by 10 to 60% of itself, and typically moves a centre by 0.1 eV, or by 0.3 for an early metal's d and 0.7 for a metal's p."}, "notes": ["Our DFT code projects the states on free atoms' orbitals, made orthogonal by Löwdin's method, and our own script averages over energy, so counts and shares are approximate.", "A shell's centre is the mean energy of the middle 80% of its filled states, over all its element's atoms, and its marks are the means around their 10% and 90% points. Its count includes its share of the bonds, so a formally empty shell has one too.", "Energies are from the Fermi level, and states are counted down to −17 eV. A shell may have gaps between its marks, so its centre is a mean and needn't be a level. Weight in a distant band can pull a mark far out, and the centre too.", "Densities of states are of both spins, and are converged to about 5%, except beside narrow peaks and in dips. Those at the Fermi level are averaged over about 0.1 eV, so beside a steep edge they take in its tail.", "The rest of the states lies in shells that aren't named, such as most elements' outer s, or in no orbital, as between the atoms. Most metals' empty p shells aren't projected on, so their neighbours' counts and shares take in part of that weight.", "These states are calculated without spin–orbit coupling, which would split Hf 5d and Po 6p.", "The remaining notes are on the crystal's structure and ground state.", "A real form can lie above another if it is made at high pressure or temperature. DFT can also misrank two forms, as r²SCAN puts rutile above anatase, and hcp Co above bcc.", "Nearly all the compounds of Po from which the hull is built are copies of like elements' compounds, so a missing competing phase is likelier than usual."], "caution": "The crystal's structure or ground state is in some doubt; see the notes after the results.", "structure": {"cell": {"a": 3.76, "c": 8.292}, "sites": [["Hf", "2a", 0, 0, 0], ["Po", "2c", "1/3", "2/3", 0.25]], "relaxed_in": "r²SCAN", "starting_structure": "a measured one from the Crystallography Open Database"}, "values": {"filled_shells": {"Hf 5d": {"electrons_per_atom": 3.3, "centre_eV": -2.63, "lower_mark_eV": -7.9, "upper_mark_eV": -0.6}, "Po 6p": {"electrons_per_atom": 4.2, "centre_eV": -4.66, "lower_mark_eV": -6.6, "upper_mark_eV": -2.4}}, "states_at_the_fermi_level_per_eV_per_atom": 0.28, "mean_states_per_eV_per_atom_in_ranges_from_the_fermi_level": {"−1.5 to 0 eV": 0.56, "−0.3 to 0 eV": 0.2, "0 to 0.3 eV": 0.43, "0 to 1.5 eV": 0.95}, "shares_at_the_fermi_level_percent": {"Hf 5d": 86, "Po 6p": 5, "the rest": 9}, "states_at_the_fermi_level_per_eV_per_atom_of_its_element": {"Hf 5d": 0.47, "Po 6p": 0.029}}, "ground_state": {"method": "r²SCAN", "program": "our DFT code", "energy_above_hull_meV_per_atom": 362, "magnetic_order": "none"}, "notes_on_the_results": {"notes": ["Within 1.5 eV of the Fermi level the density of states, per eV and atom and averaged over about 0.1 eV, is highest (1.32) at +0.95 eV. Within 1.5 eV of the Fermi level it is lowest (0.18) at −0.15 eV.", "The remaining notes are on the crystal's structure and ground state.", "The crystal's relaxation moved far from the starting structure.", "Its volume ends 6% larger and its cell's c ends 23% longer than in the measured structure from which it began, which is beyond the usual error.", "Another structure of this formula, one built by analogy with a form of HfTe, in space group P4/nmm, lies 337 meV per atom below the crystal."]}, "run_times": {"this_property": ["Our DFT code, r²SCAN single point with density of states (4 atoms, 605 k-points, 3,200-point k-mesh for the density of states): 27 s on 4 vCPUs (AMD EPYC)."]}}